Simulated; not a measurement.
{"formula": "CaInGa", "space_group": "C2/m", "property": "relaxed structure and formation energy", "method": {"name": "r²SCAN", "program": "dft", "known_error": "On alloys and other crystals with few anions or none in our tests, it missed measured formation enthalpies by 0.05 eV per atom and volumes by 1.5% on average. Its competing phases and elements may have used any of our builds. Put on one zero, their energies agreed within 0.13 meV per atom in nine of ten, but about one magnetic run in fifty ended in another state."}, "notes": ["A learned potential took the relaxation's first steps, and DFT finished it. No distortion of lower symmetry was looked for, except any that an order of spins or orbitals brings, so the crystal may be unstable against one.", "The hull is built from a list of measured and predicted phases of these elements, in the same method. Most of those were relaxed by a learned potential and then loosely by DFT, which in a few left the potential's cell as it was.", "The states at the Fermi level are averaged over about 0.1 eV.", "The formation energy is relative to fcc Ca, tetragonal In and α-Ga.", "Our list of phases has no other structure of this formula, so none was compared."], "values": {"formation_energy_eV_per_atom": -0.539, "energy_above_hull_meV_per_atom": 58, "cohesive_energy_eV_per_atom": 2.98, "band_gap_eV": 0.0, "states_at_fermi_level_per_eV_per_atom": 0.37, "unenhanced_sommerfeld_coefficient_mJ_per_K2_per_mol_of_atoms": 0.87, "density_g_per_cm3": 5.16, "volume_Å3_per_atom": 24.09, "magnetic_order": "none", "dimensions_of_bonding": 3, "is_polar": false, "nearest_neighbours_Å": {"Ga–Ga": 2.6, "In–Ga": 2.77, "Ca–Ga": 3.22}, "neighbours": {"Ca": "5 Ga (2 at 3.22, 1 at 3.24 and 2 at 3.25 Å), 6 In at 3.31 to 3.49 Å and 4 Ca (1 at 3.76, 2 at 3.96 and 1 at 4.01 Å) [1 more Ga at 3.86 Å]", "In": "3 Ga (2 at 2.77 and 1 at 2.90 Å), 1 In at 3.02 Å and 6 Ca at 3.31 to 3.49 Å", "Ga": "1 Ga at 2.60 Å, 3 In (2 at 2.77 and 1 at 2.90 Å) and 5 Ca (2 at 3.22, 1 at 3.24 and 2 at 3.25 Å)"}, "lowest_mixture_of_other_formulas": [{"formula": "CaGa2", "space_group": "P6_3/mmc", "share_of_atoms": 0.5, "formation_energy_eV_per_atom": -0.601, "structure_is_from": "the Materials Project"}, {"formula": "CaIn2", "space_group": "P6_3/mmc", "share_of_atoms": 0.5, "formation_energy_eV_per_atom": -0.594, "structure_is_from": "the Materials Project"}], "energy_above_that_mixture_meV_per_atom": 58}, "structure": {"cell": {"a": 11.025, "b": 4.58, "c": 7.524, "beta": 130.44}, "sites": [["Ca", "4i", 0.0578, 0, 0.3134], ["In", "4i", 0.3307, 0, 0.9072], ["Ga", "4i", 0.3511, 0, 0.3116]], "relaxed_in": "r²SCAN", "before_relaxation": {"source": "a calculated one from the Alexandria database", "space_group": "C2/m", "cell": {"a": 11.094, "b": 4.621, "c": 7.536, "beta": 129.78}, "sites": [["Ca", "4i", 0.058, 0, 0.3135], ["In", "4i", 0.3303, 0, 0.9075], ["Ga", "4i", 0.3504, 0, 0.3167]]}}, "notes_on_the_results": {"notes": ["No lower state came from starting with parallel or opposed spins."]}, "run_times": {"relaxation_and_ground_state": ["The learned potential PET-MAD, first guess at the structure, which DFT may not use (6 atoms): 11 s on 4 vCPUs (AMD EPYC).", "r²SCAN single point, 7 runs (6 atoms): from 6 s (240 k-points, light settings) to 42 s (240 k-points, spin-polarised, light settings) on 4 vCPUs, summing to 2.8 min.", "r²SCAN single point, 4 runs (12 atoms, 120 k-points, spin-polarised, light settings): 6 to 20 s each on 16 vCPUs, summing to 49 s.", "r²SCAN relaxation, 2 runs (6 atoms): 16 s (288 k-points, 8 steps) and 23 s (648 k-points, 5 steps) on 16 vCPUs (Intel Xeon).", "r²SCAN single point with band energies (6 atoms, 360 k-points, bands at 404 k-points): 13 s on 16 vCPUs (Intel Xeon).", "Together these used 39 vCPU-minutes."]}}